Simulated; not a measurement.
{"material": "amorphous SiO₂/largely crystalline HfO₂ with an oxide layer of 50% Ga and 50% In", "family": "dipole layers between amorphous silica and largely crystalline hafnia", "design": {"dopant": "Ga", "codopant": "In", "share": 50}, "added_cations_1e14_per_cm2": {"Ga": 3.63, "In": 3.63}, "method": "Learned potentials made this structure. NEP89 quenched the two films, and PET-MAD relaxed them, and then, with every mass set to 25 u, melted the middle of the stack at 5000 K, held it at 3200 K for 4.5 ps, cooled it to 1400 K in 9 ps and then to 100 K, and relaxed it. r²SCAN at 500 eV (PAW, Γ point, dipole correction) then relaxed it for up to 12 steps, towards 0.12 eV/Å. Atoms tagged 0 stayed where the potentials put them, and those tagged 2 moved as one body. The undoped stacks' and crystalline oxides' values were calculated beforehand in the DFT code, with the same PAW files. A threshold shift is the vacuum step of a blank, which is the same stack with a layer of HfO₂, less this stack's.", "check_against_measurements": "This method missed its check: for six elements, differences between mean shifts were 0.32 V off, where 0.25 was allowed and predicting no change gives 0.44. That supports a large change's direction, and not its size. The other quantities are unchecked. No measured shift was compared for Ga. No measured shift was compared for In.", "limits": "There is no silicon channel, gate metal or fixed charge, and the layer was put at the interface by hand. The potentials have no explicit long-range electrostatics. PET-MAD's energies favour large dipoles more than r²SCAN's do, so it probably exaggerates differences between layers. The slab's free faces can set its gap. The melt's height is fixed by an assumed volume for each oxide, which the added thickness mostly repeats.", "note": "This is one small glass. Its step scatters from glass to glass by 0.6 to 1.2 V, depending on the layer, so only the mean of many is a prediction. A state's shares are as the DFT code divides it among the atoms, and another division would give other shares.", "zero_of_the_shifts": "The blank only adds HfO₂ to HfO₂, which should shift nothing, yet its vacuum step lies 0.26 ± 0.05 V from that of the stack with no layer, for an unknown cause. So the zero of these shifts is unsure by about that much, and those from the blank were mostly more negative than the measured ones. This layer's mean shift is negative from the blank and positive from the stack with no layer, so the calculation doesn't show which way it moves a threshold.", "threshold_shift_of_all_cells_V": {"mean": -0.091, "standard_error": 0.069, "cells": 128, "mean_from_the_stack_with_no_layer": 0.173}, "r2SCAN": {"vacuum_step_hafnia_less_silica_eV": -1.104, "slab_gap_eV": 2.639, "highest_filled_state_shares": {"Si": 0.0, "O": 0.95, "Hf": 0.05, "In": 0.0, "Ga": 0.0}, "lowest_empty_state_shares": {"Si": 0.01, "O": 0.5, "Hf": 0.06, "In": 0.35, "Ga": 0.08}, "threshold_shift_V": -0.292, "largest_force_left_eV_per_angstrom": 0.073, "dopants": {"Ga": {"effective_coordination_number": 3.87, "oxygen_bond_angstrom": 1.86, "share_of_its_oxygens_on_Si": 0.27, "share_of_its_oxygens_on_Hf": 0.6}, "In": {"effective_coordination_number": 4.44, "oxygen_bond_angstrom": 2.122, "share_of_its_oxygens_on_Si": 0.26, "share_of_its_oxygens_on_Hf": 0.74}}, "Si_O_Si_bridges": 44, "oxygens_on_one_Si": 8, "O_O_bonds": 0}, "structure_from_the_learned_potentials": {"cell_angstrom": [10.5, 10.5, 29.0], "elements": "Si O O Si O O O O O O O O O O Si O O O O Si O Si O Si O O O Si O O Si O Si Si O O O O O Si O O Si Si Si Si Si O O O O O O Si Si O O O Si Si Si Si O O O O O O Si Si O O O O Hf O O Hf Hf O O Hf O O O O O Hf Hf O O Hf Hf O O Hf O O O O O Hf O O O Hf Hf Hf O O Hf O O O Hf O O O O O O O O Hf O Hf Hf Hf Hf O O O O O O O O Hf Hf Hf Hf O O O O O In Ga Ga In O O O O O In In Ga Ga O O O O O", "tags": "10011111001101001000000010101101100110010001010000011001001111001111100122122122222111111222112121112121222112121222112211221121211122121222111111111111111111111111", "positions_angstrom": [[5.724, 5.364, 10.049], [6.033, 1.217, 6.441], [3.886, 8.082, 8.757], [4.578, 4.075, 12.463], [1.225, 1.369, 12.054], [10.31, 6.814, 11.775], [10.232, 0.546, 9.891], [7.137, 4.638, 10.192], [4.447, 2.524, 8.168], [1.002, 2.716, 5.404], [3.324, 3.049, 12.592], [7.465, 2.164, 11.194], [8.086, 0.843, 8.127], [1.571, 7.77, 9.947], [3.244, 1.565, 8.698], [6.092, 9.52, 7.973], [1.149, 4.575, 12.132], [9.304, 9.105, 8.176], [6.905, 5.936, 6.17], [1.547, 9.244, 6.008], [5.449, 5.414, 8.42], [9.769, 4.477, 8.637], [0.288, 3.91, 7.537], [2.596, 6.413, 6.131], [6.445, 0.112, 12.495], [10.462, 9.365, 5.729], [7.907, 10.092, 10.367], [6.982, 0.121, 7.144], [4.277, 5.562, 13.209], [4.728, 4.342, 10.878], [2.14, 1.703, 6.019], [9.092, 4.3, 11.782], [6.053, 3.434, 14.968], [4.805, 9.402, 8.944], [7.857, 9.764, 6.075], [9.046, 3.219, 9.362], [2.186, 7.544, 12.586], [8.753, 5.523, 7.947], [1.642, 5.239, 5.533], [2.776, 1.747, 11.782], [5.622, 3.816, 6.269], [9.032, 7.354, 6.112], [8.516, 5.862, 6.383], [0.065, 0.377, 11.502], [4.952, 2.414, 6.617], [7.73, 0.618, 11.628], [9.152, 8.893, 6.541], [4.192, 6.049, 6.112], [2.104, 0.169, 5.467], [2.278, 7.878, 5.426], [9.487, 4.816, 5.522], [2.886, 1.967, 10.196], [0.561, 9.37, 11.681], [5.515, 5.344, 6.784], [2.284, 7.912, 8.508], [5.161, 9.581, 10.506], [2.138, 6.531, 7.686], [2.01, 1.713, 7.655], [8.94, 10.388, 9.13], [1.03, 7.861, 11.471], [10.395, 5.213, 11.394], [8.16, 3.528, 10.686], [3.814, 0.082, 8.535], [1.738, 9.137, 7.612], [0.092, 5.233, 9.79], [9.189, 0.604, 12.356], [5.764, 6.717, 10.972], [3.747, 0.521, 12.254], [4.986, 9.992, 12.048], [0.465, 4.179, 5.947], [3.65, 2.209, 5.67], [4.595, 8.706, 12.972], [7.278, 10.083, 23.529], [2.03, 3.072, 23.546], [2.723, 7.893, 19.569], [2.03, 10.076, 23.534], [4.473, 6.568, 23.596], [10.12, 8.794, 18.671], [5.902, 3.072, 22.055], [9.717, 3.075, 23.592], [7.277, 3.079, 23.523], [0.657, 10.077, 22.063], [9.719, 6.579, 23.586], [9.924, 4.703, 15.888], [1.661, 6.797, 15.128], [0.697, 10.008, 19.961], [4.109, 8.023, 15.727], [3.171, 3.778, 16.803], [1.528, 4.802, 19.394], [2.03, 6.579, 23.545], [4.473, 3.066, 23.59], [0.659, 3.078, 22.072], [5.025, 4.821, 19.218], [6.612, 7.294, 14.314], [10.042, 4.826, 21.777], [4.039, 9.8, 17.124], [2.066, 8.324, 21.583], [8.284, 9.759, 18.747], [3.142, 0.468, 18.463], [7.994, 1.981, 17.747], [7.314, 8.326, 21.578], [5.547, 6.647, 16.109], [10.04, 8.328, 21.771], [8.655, 7.362, 19.365], [2.069, 4.829, 21.59], [8.572, 8.327, 23.16], [3.322, 1.319, 23.168], [1.412, 1.214, 18.924], [2.137, 4.037, 15.049], [7.316, 4.834, 21.574], [8.291, 5.477, 19.72], [4.473, 10.069, 23.593], [7.028, 4.89, 18.306], [9.719, 10.077, 23.586], [8.569, 1.327, 23.157], [7.313, 1.327, 21.571], [8.636, 10.206, 15.616], [0.845, 6.664, 19.981], [10.041, 1.33, 21.773], [4.786, 1.32, 21.771], [0.88, 2.948, 19.941], [4.541, 5.336, 17.248], [4.791, 4.823, 21.78], [3.322, 8.318, 23.168], [5.932, 3.104, 19.941], [2.449, 8.517, 14.46], [8.569, 4.826, 23.16], [6.781, 8.428, 19.202], [5.903, 10.072, 22.06], [0.169, 0.109, 17.638], [5.992, 10.118, 19.966], [6.791, 7.736, 17.144], [2.066, 1.331, 21.583], [4.789, 8.32, 21.778], [6.13, 6.516, 19.967], [7.279, 6.578, 23.539], [3.376, 6.059, 19.66], [0.66, 6.577, 22.068], [5.908, 6.573, 22.065], [3.325, 4.82, 23.173], [0.338, 0.116, 15.644], [9.789, 7.63, 16.752], [3.333, 3.652, 18.844], [5.796, 0.105, 16.794], [7.308, 2.445, 15.287], [0.564, 9.13, 14.402], [8.273, 3.93, 16.939], [0.494, 6.245, 16.482], [5.502, 7.092, 12.748], [8.171, 8.223, 15.541], [2.513, 10.177, 15.697], [4.473, 8.434, 18.576], [9.737, 4.663, 18.734], [5.815, 3.501, 13.335], [1.593, 8.26, 18.038], [7.07, 1.29, 19.432], [2.124, 5.495, 13.573], [0.581, 3.256, 15.657], [7.387, 0.889, 16.324], [4.711, 3.005, 15.764], [1.527, 2.461, 17.143], [10.447, 1.819, 14.849], [1.711, 5.264, 17.448], [6.607, 4.875, 15.534]]}, "structure_after_r2SCAN": {"cell_angstrom": [10.5, 10.5, 29.0], "elements": "Si O O Si O O O O O O O O O O Si O O O O Si O Si O Si O O O Si O O Si O Si Si O O O O O Si O O Si Si Si Si Si O O O O O O Si Si O O O Si Si Si Si O O O O O O Si Si O O O O Hf O O Hf Hf O O Hf O O O O O Hf Hf O O Hf Hf O O Hf O O O O O Hf O O O Hf Hf Hf O O Hf O O O Hf O O O O O O O O Hf O Hf Hf Hf Hf O O O O O O O O Hf Hf Hf Hf O O O O O In Ga Ga In O O O O O In In Ga Ga O O O O O", "tags": "10011111001101001000000010101101100110010001010000011001001111001111100122122122222111111222112121112121222112121222112211221121211122121222111111111111111111111111", "positions_angstrom": [[5.718, 5.328, 10.024], [6.033, 1.217, 6.441], [3.886, 8.082, 8.757], [4.605, 3.998, 12.376], [1.24, 1.293, 12.058], [10.284, 6.771, 11.78], [10.233, 0.507, 9.904], [7.08, 4.522, 10.168], [4.447, 2.524, 8.168], [1.002, 2.716, 5.404], [3.319, 3.021, 12.536], [7.493, 2.077, 11.147], [8.086, 0.843, 8.127], [1.525, 7.755, 9.912], [3.244, 1.565, 8.698], [6.092, 9.52, 7.973], [1.108, 4.465, 12.024], [9.304, 9.105, 8.176], [6.905, 5.936, 6.17], [1.547, 9.244, 6.008], [5.449, 5.414, 8.42], [9.769, 4.477, 8.637], [0.288, 3.91, 7.537], [2.596, 6.413, 6.131], [6.457, 0.046, 12.498], [10.462, 9.365, 5.729], [7.911, 10.031, 10.35], [6.982, 0.121, 7.144], [4.347, 5.449, 13.206], [4.661, 4.344, 10.807], [2.14, 1.703, 6.019], [9.043, 4.28, 11.757], [6.088, 3.177, 14.751], [4.805, 9.402, 8.944], [7.857, 9.764, 6.075], [9.064, 3.203, 9.348], [2.218, 7.393, 12.475], [8.753, 5.523, 7.947], [1.642, 5.239, 5.533], [2.777, 1.692, 11.771], [5.622, 3.816, 6.269], [9.032, 7.354, 6.112], [8.516, 5.862, 6.383], [0.07, 0.312, 11.506], [4.952, 2.414, 6.617], [7.737, 0.545, 11.622], [9.152, 8.893, 6.541], [4.192, 6.049, 6.112], [2.104, 0.169, 5.467], [2.278, 7.878, 5.426], [9.487, 4.816, 5.522], [2.868, 1.939, 10.191], [0.582, 9.311, 11.698], [5.515, 5.344, 6.784], [2.284, 7.912, 8.508], [5.176, 9.57, 10.495], [2.138, 6.531, 7.686], [2.01, 1.713, 7.655], [8.938, 10.377, 9.128], [1.017, 7.795, 11.443], [10.351, 5.178, 11.373], [8.151, 3.464, 10.662], [3.814, 0.082, 8.535], [1.738, 9.137, 7.612], [0.06, 5.265, 9.775], [9.19, 0.515, 12.349], [5.798, 6.68, 10.926], [3.773, 0.49, 12.238], [4.995, 9.944, 12.045], [0.465, 4.179, 5.947], [3.65, 2.209, 5.67], [4.596, 8.636, 12.925], [7.268, 9.766, 23.295], [2.02, 2.755, 23.313], [2.739, 7.608, 19.335], [2.02, 9.76, 23.3], [4.464, 6.252, 23.362], [10.13, 8.432, 18.499], [5.893, 2.755, 21.821], [9.708, 2.759, 23.359], [7.268, 2.762, 23.289], [0.648, 9.76, 21.829], [9.709, 6.262, 23.352], [9.931, 4.448, 15.675], [1.664, 6.539, 14.997], [0.759, 9.654, 19.753], [4.12, 7.75, 15.57], [3.184, 3.442, 16.585], [1.521, 4.496, 19.176], [2.02, 6.262, 23.311], [4.464, 2.75, 23.356], [0.65, 2.761, 21.838], [5.006, 4.518, 18.983], [6.645, 7.108, 14.184], [10.033, 4.51, 21.543], [4.086, 9.519, 16.939], [2.056, 8.008, 21.349], [8.309, 9.411, 18.547], [3.164, 0.136, 18.291], [8.015, 1.696, 17.531], [7.304, 8.009, 21.344], [5.56, 6.356, 15.903], [10.031, 8.011, 21.537], [8.643, 7.018, 19.168], [2.059, 4.512, 21.356], [8.562, 8.01, 22.926], [3.312, 1.002, 22.934], [1.436, 0.885, 18.748], [2.151, 3.758, 14.86], [7.306, 4.518, 21.34], [8.274, 5.142, 19.496], [4.463, 9.752, 23.359], [7.015, 4.582, 18.072], [9.709, 9.76, 23.352], [8.559, 1.01, 22.923], [7.303, 1.011, 21.337], [8.689, 9.956, 15.453], [0.828, 6.383, 19.73], [10.032, 1.013, 21.539], [4.776, 1.003, 21.538], [0.864, 2.637, 19.708], [4.527, 5.024, 17.014], [4.782, 4.506, 21.546], [3.312, 8.002, 22.935], [5.922, 2.794, 19.707], [2.451, 8.282, 14.366], [8.56, 4.51, 22.926], [6.787, 8.106, 19.002], [5.894, 9.756, 21.826], [0.172, -0.216, 17.493], [5.992, 9.809, 19.735], [6.81, 7.417, 16.959], [2.056, 1.015, 21.349], [4.78, 8.004, 21.544], [6.121, 6.194, 19.74], [7.27, 6.261, 23.305], [3.364, 5.762, 19.433], [0.65, 6.261, 21.834], [5.899, 6.256, 21.832], [3.315, 4.503, 22.939], [0.402, -0.074, 15.532], [9.78, 7.307, 16.634], [3.323, 3.335, 18.626], [5.838, -0.163, 16.6], [7.329, 2.174, 15.05], [0.553, 8.866, 14.37], [8.288, 3.649, 16.714], [0.5, 5.956, 16.319], [5.515, 7.027, 12.686], [8.213, 7.987, 15.425], [2.576, 9.972, 15.524], [4.505, 8.117, 18.362], [9.728, 4.36, 18.498], [5.861, 3.326, 13.124], [1.638, 7.944, 17.785], [7.032, 0.988, 19.181], [2.174, 5.282, 13.453], [0.586, 3.005, 15.455], [7.418, 0.63, 16.096], [4.737, 2.724, 15.513], [1.552, 2.081, 16.897], [10.396, 1.581, 14.677], [1.701, 4.912, 17.237], [6.635, 4.611, 15.33]]}, "run_times": ["melt and quench of 2 cells with the learned potential PET-MAD, 64 runs (164 atoms): 2,065 to 4,685 s each on 4 vCPUs (AMD EPYC, Intel Xeon).", "r²SCAN relaxation, 128 runs (164 atoms): 97 to 764 s each on 16 vCPUs (AMD EPYC, Intel Xeon).", "HSE06 single point, 4 runs (164 atoms): 404 to 773 s each on 16 vCPUs (AMD EPYC, Intel Xeon)."]}